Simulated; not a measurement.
{"material": "amorphous Si₅₄Al₂₄Y₂₂ oxynitride with 18% N", "nominal_atomic_percent": {"Al": 9.15, "N": 11.14, "O": 50.75, "Si": 20.58, "Y": 8.38}, "how_its_cells_were_made": "The learned potential PET-MAD-S 1.6 cooled 6 melts of about 99 atoms (starting temperature 3900 to 4500 K) at 86 to 99 K/ps, with its pressure corrected to DFT's, to 45% of their starting temperature, and then to 300 K in a few ps. VASP, in r²SCAN+rVV10 without spin, then relaxed each glass's atoms and volume at 0 K. Springs kept the hot anions from pairing. So fast a quench leaves more disorder than a real glass has, and the composition may really crystallise or unmix.", "cell": "Number 4 of 6. One cell's values scatter about the glass's.", "atoms_in_the_cell": {"Al": 9, "N": 11, "O": 49, "Si": 20, "Y": 8}, "structure": {"method": "A learned potential's quench, last relaxed in r²SCAN+rVV10 by our DFT code.", "cubic_cell_side_angstrom": 10.898, "positions_angstrom": {"Al": [[1.16, 5.89, 1.48], [2.29, 9.54, 9.57], [2.36, 5.04, 7.2], [2.04, 2.39, 6.62], [10.73, 2.17, 8.62], [4.93, 0.72, 2.57], [5.15, 1.18, 8.06], [6.99, 5.8, 4.19], [0.06, 4.85, 5.79]], "N": [[8.06, 2.42, 5.13], [0.73, 4.55, 0.33], [6.48, 1.63, 2.87], [1.09, 1.26, 7.68], [3.56, 3.67, 6.76], [7.77, 8.84, 8.14], [2.41, 2.36, 4.73], [10.66, 1.41, 4.13], [1.17, 2.2, 1.97], [3.31, 8.0, 9.77], [9.0, 2.34, 7.94]], "O": [[2.54, 2.68, 10.59], [4.41, 0.02, 4.06], [0.04, 1.95, 10.46], [2.77, 8.8, 1.49], [9.06, 2.72, 2.51], [6.97, 4.19, 3.4], [7.88, 0.94, 0.77], [1.7, 5.68, 5.48], [0.91, 10.15, 5.72], [0.42, 10.03, 2.3], [5.72, 10.58, 8.68], [7.87, 5.0, 8.2], [3.14, 0.1, 9.95], [5.3, 2.78, 4.95], [4.98, 7.64, 1.04], [5.95, 10.18, 2.09], [4.73, 5.71, 8.92], [6.47, 2.13, 7.29], [10.27, 10.04, 7.9], [10.15, 6.27, 6.42], [6.14, 5.65, 5.67], [1.9, 5.12, 8.96], [0.92, 9.53, 10.68], [7.4, 6.75, 0.38], [5.94, 9.92, 6.18], [10.38, 4.03, 8.94], [4.2, 1.4, 1.16], [4.69, 2.2, 9.48], [6.18, 6.76, 2.91], [3.04, 6.74, 7.28], [8.58, 10.55, 2.87], [8.36, 0.17, 6.49], [3.76, 4.66, 4.09], [8.19, 3.64, 10.34], [1.87, 9.43, 7.88], [3.01, 7.18, 3.86], [5.27, 8.03, 7.89], [10.43, 6.51, 9.59], [9.11, 8.75, 5.84], [5.55, 4.95, 0.9], [0.05, 7.84, 4.47], [0.94, 3.82, 6.88], [10.17, 4.04, 4.54], [4.0, 0.73, 6.72], [3.71, 9.08, 5.41], [2.86, 6.2, 0.85], [0.48, 7.47, 1.44], [1.42, 5.16, 2.99], [8.5, 6.64, 4.34]], "Si": [[0.41, 5.18, 9.67], [2.5, 5.68, 4.02], [3.46, 7.67, 0.49], [4.48, 10.49, 5.66], [9.63, 7.27, 5.25], [3.78, 3.37, 5.07], [1.21, 2.09, 3.6], [7.99, 1.74, 6.74], [8.85, 9.67, 7.2], [6.12, 6.45, 1.28], [0.82, 10.55, 7.29], [6.19, 9.35, 7.76], [6.7, 2.74, 4.13], [7.29, 0.26, 2.13], [1.05, 8.95, 1.27], [8.7, 3.76, 8.85], [1.07, 2.89, 0.47], [3.67, 1.44, 10.54], [4.06, 7.17, 8.49], [9.48, 2.66, 4.1]], "Y": [[3.72, 4.58, 10.48], [8.35, 6.94, 9.35], [5.83, 4.46, 7.25], [10.22, 10.02, 4.23], [4.64, 8.51, 3.31], [10.08, 0.91, 1.48], [7.29, 3.21, 1.26], [1.89, 8.09, 5.83]]}}, "density": {"method": "The volume that VASP's r²SCAN+rVV10 gave after the learned potential's quench.", "known_error": "It was 4% from the measured density (root mean square) in 45 oxide glasses and dense films.", "g_per_cm3": 3.15}, "thermal_conductivity": {"method": "Calculated by the harmonic theory of Allen and Feldman, in r²SCAN+rVV10 without spin, by our plane-wave PAW DFT code. That relaxed the cell's atoms again at its volume, to 0.003 eV/Å, and found its force constants by perturbation theory, at 500 eV and Γ. They were interpolated to 4×4×4 wavevectors, with the long-ranged forces of the Born charges. A mode's diffusivity sums its couplings to the others by the heat flux, and we gave that sum's delta function a Gaussian's standard deviation of 1.5 meV, which is four spacings of the lower half of the modes. The modes have Bose–Einstein statistics, and the structure is frozen at every temperature. Anharmonicity, the long free paths of sound waves, any electrons' heat and a film's interfaces are left out.", "known_error": "It usually reads low, and it failed its check on films. For about 55 bulk oxide glasses at room temperature, it gave a median 0.8 of the measured value, and 0.65 to 1.1 for eight in ten. About a quarter of those were measured as diffusivities, which we multiplied by our own heat capacities. For 19 oxide and nitride films the median was 0.8 too, but that range was 0.5 to 1.6, and it predicted the changes between one laboratory's films no better than assuming none. In–Zn and In–Ga–Zn oxides read 0.45 to 0.75, and no oxide of Hf or Zr could be checked. Other temperatures are nearly unchecked, and the cold values can be much lower still, as Si₃N₄'s was at 100 K.", "at_300_k_w_per_m_k": 0.846, "along_x_y_and_z_at_300_k_w_per_m_k": [0.865, 0.813, 0.858], "by_temperature_w_per_m_k": {"100 K": 0.407, "150 K": 0.575, "200 K": 0.694, "250 K": 0.781, "300 K": 0.846, "400 K": 0.932, "500 K": 0.985, "600 K": 1.02}}, "dielectric_response": {"method": "Perturbation theory in r²SCAN+rVV10 by our DFT code, on a shifted 2×2×2 mesh, with the ions' part from the harmonic modes at Γ. One soft mode can dominate that part in a cell.", "known_error": "These weren't themselves checked against measurements. In 356 oxide cells both constants were a median 2% above those of a method in VASP, whose static constant erred by about 25% against measured oxides. That one was 1.6 to 1.8 times too high for five of nine films with much La or Zr, and only 0.4 to 0.6 of the four highest measured constants, those of Nb₂O₅, SrTa₂O₆, LaLuO₃ and a bismuth borate.", "electronic_dielectric_constant": 2.9, "static_dielectric_constant": 7.56, "mean_born_charges_e": {"Al": 2.74, "N": -2.18, "O": -1.87, "Si": 3.12, "Y": 3.58}}, "run_times": ["r²SCAN+rVV10 relaxation, perturbation theory with a field and Allen–Feldman sums in our DFT code (97 atoms): 376 s on 16 vCPUs (AMD EPYC)."]}